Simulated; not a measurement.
{"formula": "WMoC", "space_group": "P2_1/c", "property": "orbital make-up of the electronic states", "method": {"name": "r²SCAN, with Löwdin's projections of the states", "program": "our DFT code", "known_error": "In our tests on 61 crystals, our DFT code and VASP agreed within 0.05 eV on a centre and 1 point on a share nine times in ten, but another choice of orbitals often changes a share by 10 to 60% of itself, and typically moves a centre by 0.1 eV, or by 0.3 for an early metal's d and 0.7 for a metal's p."}, "notes": ["Our DFT code projects the states on free atoms' orbitals, made orthogonal by Löwdin's method, and our own script averages over energy, so counts and shares are approximate.", "A shell's centre is the mean energy of the middle 80% of its filled states, over all its element's atoms, and its marks are the means around their 10% and 90% points. Its count includes its share of the bonds, so a formally empty shell has one too.", "Energies are from the Fermi level, and states are counted down to −17 eV. A shell may have gaps between its marks, so its centre is a mean and needn't be a level. Weight in a distant band can pull a mark far out, and the centre too.", "Densities of states are of both spins, and are converged to about 5%, except beside narrow peaks and in dips. Those at the Fermi level are averaged over about 0.1 eV, so beside a steep edge they take in its tail.", "The rest of the states lies in shells that aren't named, such as most elements' outer s, or in no orbital, as between the atoms. Most metals' empty p shells aren't projected on, so their neighbours' counts and shares take in part of that weight.", "These states are calculated without spin–orbit coupling, which would split W 5d."], "values": {"filled_shells": {"W 5d": {"electrons_per_atom": 4.8, "centre_eV": -3.82, "lower_mark_eV": -8.3, "upper_mark_eV": -1.0}, "Mo 4d": {"electrons_per_atom": 5.1, "centre_eV": -3.54, "lower_mark_eV": -7.9, "upper_mark_eV": -0.8}, "C 2p": {"electrons_per_atom": 3.2, "centre_eV": -5.86, "lower_mark_eV": -7.7, "upper_mark_eV": -3.3}}, "states_at_the_fermi_level_per_eV_per_atom": 0.5, "mean_states_per_eV_per_atom_in_ranges_from_the_fermi_level": {"−1.5 to 0 eV": 0.4, "−0.3 to 0 eV": 0.44, "0 to 0.3 eV": 0.54, "0 to 1.5 eV": 0.67}, "shares_at_the_fermi_level_percent": {"Mo 4d": 52, "W 5d": 39, "C 2p": 6, "the rest": 3}, "states_at_the_fermi_level_per_eV_per_atom_of_its_element": {"W 5d": 0.58, "Mo 4d": 0.77, "C 2p": 0.092}}, "structure": {"cell": {"a": 4.722, "b": 5.206, "c": 7.675, "beta": 127.76}, "sites": [["W", "4e", 0.1386, 0.0811, 0.3794], ["Mo", "4e", 0.3764, 0.58, 0.6252], ["C", "4e", 0.1193, 0.2465, 0.6218]], "relaxed_in": "r²SCAN", "starting_structure": "a calculated one from the Alexandria database"}, "ground_state": {"method": "r²SCAN", "program": "our DFT code", "energy_above_hull_meV_per_atom": 44, "magnetic_order": "none"}, "notes_on_the_results": {"notes": ["Within 1.5 eV of the Fermi level the density of states, per eV and atom and averaged over about 0.1 eV, is highest (0.78) at +0.85 eV. Within 1.5 eV of the Fermi level it is lowest (0.28) at the lower end of that range."]}, "run_times": {"this_property": ["Our DFT code, r²SCAN single point with density of states (12 atoms, 336 k-points, 2,002-point k-mesh for the density of states): 37 s on 16 vCPUs (AMD EPYC)."]}}